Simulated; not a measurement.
{"formula": "U3Ir3Sb4", "space_group": "I-43d", "property": "vacancy", "of": {"defect": "U vacancy", "charge": 0}, "method": {"name": "r²SCAN supercell, relaxed in a fixed cell", "program": "dft", "known_error": "In 25 pure metals the vacancy's energy was 0.3 eV from the measured one on average and up to 1.1 eV off; no alloy or metallic compound was checked, and of magnetic compounds only two oxides, whose O vacancies were 0.3 and 0.9 eV too high."}, "notes": ["The values leave out spin–orbit coupling.", "The remaining notes are on the crystal's structure and ground state.", "A partly filled 5f shell has several states in r²SCAN, and a calculation can end in one that is up to 0.1 eV per atom above the lowest, with another gap and another ranking of the magnetic orders. In our tests, r²SCAN's volumes for metals with moments on uranium ran from 4% too small to 7% too large.", "DFT can miss strong correlation in the 5f bands of uranium, so the real states at the Fermi level may be quite different.", "r²SCAN can give a metal moments that are too large, or that the real one lacks, and can choose the wrong order."], "caution": "The crystal's structure or ground state is in some doubt; see the notes after the results.", "structure": {"cell": {"a": 9.683}, "sites": [["U", "12a", 0.375, 0, 0.25], ["Ir", "12b", 0.875, 0, 0.25], ["Sb", "16c", 0.0835, 0.0835, 0.0835]], "relaxed_in": "r²SCAN", "starting_structure": "a calculated one from the Materials Project"}, "values": {"formation_energy_with_its_atom_put_in_its_element_eV": null, "element_as": null, "change_of_net_moment_muB": null}, "ground_state": {"method": "r²SCAN", "program": "dft", "energy_above_hull_meV_per_atom": 0, "magnetic_order": "ferrimagnetic", "kind_of_order_is_decided_in_this_method": false}, "notes_on_the_results": {"notes": ["Its energy isn't settled. The crystal itself has a lower form, into which the defect lets it relax. With the atom put back, the supercell of 60 atoms relaxes to 4 meV per atom under the crystal, or 0.25 eV in all. There Ir has moved furthest, by 0.00 Å, and to within 0.1 Å the space group is I-42d. In a metal, so small a gain may come from the sampling of k-points. In a supercell of 60 atoms that repeats every 9.7 Å, the calculation gave 3.49 eV for the vacancy on U, against α-U (space group Cmcm). The cell's net moment changed by −3.47 μB. A lone vacancy's energy in this crystal may be very different, so nothing here counts as a value. A learned potential (PET-OMat) gave DFT its first guess.", "The remaining notes are on the crystal's structure and ground state.", "The ground state's moments on uranium are the spins alone, without the orbital moments that spin–orbit coupling brings. The real moments on uranium, and their order, may be quite different, and in many such metals they vanish.", "The magnetic order is undecided, since the lowest states are too close to rank with confidence.", "A distortion to a lower symmetry strains the crystal by up to 0.4% and shifts atoms by up to 0.04 Å, which is averaged out in the structure that is given.", "Spin–orbit coupling takes the ground state's density of states at the Fermi level from 0.85 to 0.62 per eV per atom. So large a change may come from a sharp peak, and is then unreliable."]}, "run_times": {"this_property": ["The learned potential PET-OMat, relaxations of a supercell with a vacancy (59 atoms, 3 defect positions): 36 s on 16 vCPUs (Intel Xeon).", "r²SCAN relaxation in a fixed cell, 4 runs (15 k-points, spin-polarised): from 6.8 min (59 atoms, 5 steps) to 11 min (59 atoms, 7 steps) on 16 vCPUs, summing to 35 min.", "r²SCAN single point, 6 runs (spin-polarised): from 4.6 min (59 atoms, 15 k-points) to 20 min (59 atoms, 120 k-points) on 16 vCPUs (AMD EPYC), summing to 75 min.", "r²SCAN single point (20 atoms, 45 k-points, spin-polarised): 1.7 min on 4 vCPUs (AMD EPYC).", "Together these used 29 vCPU-hours.", "Its runs, timed or not, include those on the perfect crystal, but not any shared ones behind its element's energy."]}}